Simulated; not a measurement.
{"material": "amorphous SiO₂/largely crystalline HfO₂ with an oxide layer of 75% P and 25% Ti", "family": "dipole layers between amorphous silica and largely crystalline hafnia", "design": {"dopant": "P", "codopant": "Ti", "share": 25}, "added_cations_1e14_per_cm2": {"P": 5.44, "Ti": 1.81}, "method": "Learned potentials made this structure. NEP89 quenched the two films, and PET-MAD relaxed them, and then, with every mass set to 25 u, melted the middle of the stack at 5000 K, held it at 3200 K for 4.5 ps, cooled it to 1400 K in 9 ps and then to 100 K, and relaxed it. r²SCAN at 500 eV (PAW, Γ point, dipole correction) then relaxed it for up to 12 steps, towards 0.12 eV/Å. Atoms tagged 0 stayed where the potentials put them, and those tagged 2 moved as one body. The undoped stacks' and crystalline oxides' values were calculated beforehand in the DFT code, with the same PAW files. A threshold shift is the vacuum step of a blank, which is the same stack with a layer of HfO₂, less this stack's. Each film's order is measured by the strongest Bragg peak of its outermost 12 cations, which is 1 in a perfect crystal. With only that many atoms, even a glass has a sizeable peak by chance. They are mostly atoms that are held during the melt, so either film can be less ordered nearer the layer. A cell counts only if a chain of bonds to oxygen joins the silica to the hafnia. By our own rule, a bond is within 1.25 times the sum of two covalent radii, or 3.1 Å for Ag, Cd, Hg, Tl, Pb, Bi and Po. This test wasn't applied to the blank's cells, or to those of the check against measurements. In trials with P alone, no chain of bonds joined the silica to the hafnia in 3 of 16 cells. The shift of such a cell is that of two separate faces with the oxide between them, and not of a bonded gate stack.", "check_against_measurements": "This method missed its check: for six elements, differences between mean shifts were 0.32 V off, where 0.25 was allowed and predicting no change gives 0.44. That supports a large change's direction, and not its size. The other quantities are unchecked. No measured shift was compared for P. Measured with Ti alone, in other stacks: about +0.25 V for 1 nm of its oxide (Maeng et al., Applied Physics Letters 96, 082905, 2010).", "limits": "There is no silicon channel, gate metal or fixed charge, and the layer was put at the interface by hand. The potentials have no explicit long-range electrostatics. PET-MAD's energies favour large dipoles more than r²SCAN's do, so it probably exaggerates differences between layers. The slab's free faces can set its gap. The melt's height is fixed by an assumed volume for each oxide, which the added thickness mostly repeats.", "zero_of_the_shifts": "The blank only adds HfO₂ to HfO₂, which should shift nothing, yet its vacuum step lies 0.26 ± 0.05 V from that of the stack with no layer, for an unknown cause. So the zero of these shifts is unsure by about that much, and those from the blank were mostly more negative than the measured ones.", "threshold_shift_of_all_cells_V": {"mean": -0.419, "standard_error": 0.09, "cells": 112, "mean_from_the_stack_with_no_layer": -0.178}, "r2SCAN": {"vacuum_step_hafnia_less_silica_eV": -1.09, "slab_gap_eV": 2.326, "highest_filled_state_shares": {"O": 0.95, "Si": 0.0, "Hf": 0.01, "P": 0.04, "Ti": 0.01}, "lowest_empty_state_shares": {"O": 0.21, "Si": 0.0, "Hf": 0.0, "P": 0.02, "Ti": 0.76}, "threshold_shift_V": -0.765, "largest_force_left_eV_per_angstrom": 0.081, "dopants": {"P": {"effective_coordination_number": 3.91, "oxygen_bond_angstrom": 1.536, "share_of_its_oxygens_on_Si": 0.04, "share_of_its_oxygens_on_Hf": 0.57}, "Ti": {"effective_coordination_number": 4.11, "oxygen_bond_angstrom": 1.837, "share_of_its_oxygens_on_Si": 0.11, "share_of_its_oxygens_on_Hf": 0.11}}, "strongest_Bragg_peak_of_the_outermost": {"Hf": 1.0, "Si": 0.56}, "fewest_bonds_to_cut_to_part_the_films": 2, "Si_O_Si_bridges": 47, "oxygens_on_one_Si": 2, "O_O_bonds": 0}, "structure_from_the_learned_potentials": {"cell_angstrom": [10.5, 10.5, 30.0], "elements": "O O O O O O O O O O Si O O Si O Si O Si Si Si O O Si O Si Si O O O O O O O O O Si Si Si Si O O O O Si Si Si Si O O O O O O Si O Si Si Si O Si Si O O O Si O O O O O O O Hf O O Hf O O O Hf Hf O Hf O Hf Hf Hf Hf O Hf O O Hf O O O Hf Hf Hf O O O O O O O O O O O O Hf Hf O Hf Hf O O O Hf O O Hf O O O O O Hf O O O O O O Hf O O Hf O O O O Hf O P O O O O O O O O Ti O O P O O P P O P O O O Ti O P O", "tags": "000000101001100110010111001110000001011111110011010100101011101010111111111211222211112211212122112222211112221211221211111121212122122122112222111111111111111111111111111", "positions_angstrom": [[5.554, 1.892, 6.217], [6.562, 4.452, 5.709], [10.26, 9.547, 7.655], [0.335, 1.472, 8.774], [4.855, 10.169, 7.582], [3.696, 0.195, 5.241], [0.649, 0.818, 16.233], [0.95, 10.071, 5.328], [1.543, 8.635, 12.415], [6.982, 8.707, 7.683], [5.445, 3.518, 6.512], [4.107, 7.725, 14.011], [4.654, 1.067, 11.459], [2.313, 3.588, 6.145], [0.058, 5.784, 7.92], [3.655, 7.008, 9.665], [2.173, 5.908, 12.172], [0.138, 5.9, 6.306], [1.889, 1.726, 8.377], [4.675, 7.805, 12.47], [4.656, 7.613, 8.487], [2.12, 7.088, 9.1], [1.309, 7.097, 12.894], [7.984, 3.725, 9.602], [2.177, 0.62, 5.701], [10.296, 10.442, 8.983], [7.003, 4.212, 11.917], [2.053, 0.71, 11.935], [8.9, 2.172, 11.549], [8.821, 9.131, 5.624], [3.919, 3.954, 6.054], [5.776, 3.847, 8.102], [0.394, 7.495, 5.956], [2.238, 0.575, 7.31], [6.264, 9.827, 5.441], [5.737, 10.339, 11.37], [7.304, 8.705, 6.069], [3.159, 1.674, 11.195], [0.815, 6.113, 9.288], [10.233, 6.826, 12.846], [8.886, 0.109, 9.765], [6.305, 5.759, 9.977], [3.83, 7.853, 11.064], [2.579, 4.764, 11.037], [7.601, 5.665, 6.152], [6.919, 4.729, 8.906], [8.742, 0.581, 11.329], [5.417, 9.223, 12.496], [7.612, 5.646, 7.774], [3.783, 5.441, 10.159], [9.173, 5.46, 5.705], [9.977, 10.377, 12.149], [2.057, 3.175, 7.693], [10.387, 9.056, 6.112], [0.859, 9.756, 10.046], [5.102, 0.3, 6.098], [6.656, 5.754, 11.561], [5.566, 8.991, 8.448], [1.316, 4.734, 10.012], [0.992, 9.986, 11.653], [8.351, 3.62, 11.194], [7.103, 7.134, 5.615], [5.508, 6.413, 12.449], [1.957, 2.213, 5.279], [9.465, 6.265, 11.563], [1.336, 4.87, 5.795], [5.767, 9.608, 9.923], [7.939, 6.744, 11.686], [2.978, 3.278, 11.592], [10.223, 6.844, 10.248], [2.904, 1.602, 9.608], [7.229, 0.287, 11.759], [4.347, 3.148, 19.204], [1.476, 9.814, 20.473], [8.184, 6.892, 21.086], [1.324, 7.221, 23.226], [7.131, 1.518, 18.644], [8.077, 4.342, 20.593], [8.324, 5.856, 24.702], [10.074, 4.556, 24.331], [4.826, 1.972, 23.229], [4.826, 5.853, 24.698], [9.808, 5.355, 20.688], [8.463, 1.534, 21.051], [2.996, 0.576, 20.571], [8.04, 3.482, 18.555], [6.572, 9.805, 24.328], [6.577, 4.56, 24.329], [10.348, 1.059, 18.615], [8.13, 8.079, 19.472], [6.573, 8.332, 22.936], [3.186, 4.632, 18.784], [1.323, 1.97, 23.231], [1.414, 7.192, 21.19], [1.323, 8.661, 24.752], [8.322, 0.603, 24.706], [7.276, 0.747, 16.664], [10.292, 0.605, 20.609], [10.072, 9.807, 24.329], [3.075, 3.082, 22.945], [10.074, 3.082, 22.943], [8.321, 8.662, 24.748], [4.828, 3.412, 24.756], [8.318, 2.585, 16.677], [2.223, 6.806, 18.833], [3.637, 0.322, 16.913], [4.527, 4.363, 20.912], [4.821, 0.603, 24.701], [10.074, 8.332, 22.939], [3.074, 8.334, 22.939], [2.934, 1.791, 19.124], [8.324, 7.22, 23.224], [3.021, 5.882, 20.585], [0.72, 9.333, 17.724], [4.823, 7.221, 23.225], [3.075, 4.556, 24.331], [1.34, 1.746, 21.172], [1.325, 5.852, 24.7], [9.537, 4.655, 11.549], [6.243, 5.424, 20.663], [9.97, 6.736, 19.213], [6.185, 4.012, 19.064], [1.213, 4.883, 18.331], [1.244, 4.747, 20.466], [8.325, 3.413, 24.756], [9.584, 9.28, 20.014], [10.071, 5.804, 22.744], [3.99, 9.721, 19.149], [8.324, 1.97, 23.231], [4.614, 2.667, 17.171], [1.324, 3.41, 24.759], [3.067, 0.554, 22.745], [6.805, 9.374, 20.114], [3.074, 5.805, 22.745], [10.07, 0.554, 22.746], [0.932, 8.163, 19.434], [4.824, 8.661, 24.752], [6.571, 0.555, 22.745], [6.722, 0.726, 20.515], [4.795, 6.902, 21.068], [1.321, 0.602, 24.703], [6.576, 5.805, 22.742], [6.577, 3.083, 22.942], [3.073, 9.808, 24.33], [5.529, 1.13, 15.496], [4.404, 9.688, 17.698], [5.898, 9.835, 17.452], [5.993, 6.57, 16.34], [0.802, 5.867, 16.555], [1.396, 3.28, 17.114], [4.906, 1.576, 20.904], [8.008, 7.658, 17.396], [3.115, 1.993, 15.205], [7.806, 5.118, 17.292], [1.263, 2.547, 15.585], [1.61, 6.939, 14.494], [6.501, 6.599, 18.886], [8.544, 2.66, 15.041], [3.921, 8.398, 16.994], [8.981, 10.226, 17.045], [7.094, 6.44, 17.426], [4.247, 1.614, 16.145], [10.069, 2.745, 14.82], [10.45, 0.111, 17.388], [1.619, 4.361, 14.655], [3.222, 5.785, 15.923], [8.073, 1.193, 14.813], [4.365, 7.164, 15.705], [9.915, 4.082, 18.904], [1.741, 5.668, 15.387], [7.792, 3.758, 14.441]]}, "structure_after_r2SCAN": {"cell_angstrom": [10.5, 10.5, 30.0], "elements": "O O O O O O O O O O Si O O Si O Si O Si Si Si O O Si O Si Si O O O O O O O O O Si Si Si Si O O O O Si Si Si Si O O O O O O Si O Si Si Si O Si Si O O O Si O O O O O O O Hf O O Hf O O O Hf Hf O Hf O Hf Hf Hf Hf O Hf O O Hf O O O Hf Hf Hf O O O O O O O O O O O O Hf Hf O Hf Hf O O O Hf O O Hf O O O O O Hf O O O O O O Hf O O Hf O O O O Hf O P O O O O O O O O Ti O O P O O P P O P O O O Ti O P O", "tags": "000000101001100110010111001110000001011111110011010100101011101010111111111211222211112211212122112222211112221211221211111121212122122122112222111111111111111111111111111", "positions_angstrom": [[5.554, 1.892, 6.217], [6.562, 4.452, 5.709], [10.26, 9.547, 7.655], [0.335, 1.472, 8.774], [4.855, 10.169, 7.582], [3.696, 0.195, 5.241], [0.588, 0.924, 16.282], [0.95, 10.071, 5.328], [1.533, 8.635, 12.395], [6.982, 8.707, 7.683], [5.445, 3.518, 6.512], [4.096, 7.741, 14.005], [4.634, 1.049, 11.455], [2.313, 3.588, 6.145], [0.058, 5.784, 7.92], [3.656, 7.007, 9.669], [2.171, 5.91, 12.186], [0.138, 5.9, 6.306], [1.889, 1.726, 8.377], [4.69, 7.804, 12.468], [4.656, 7.613, 8.487], [2.123, 7.086, 9.098], [1.305, 7.106, 12.897], [7.989, 3.726, 9.592], [2.177, 0.62, 5.701], [10.296, 10.442, 8.983], [7.018, 4.204, 11.915], [2.03, 0.716, 11.93], [8.917, 2.172, 11.527], [8.821, 9.131, 5.624], [3.919, 3.954, 6.054], [5.776, 3.847, 8.102], [0.394, 7.495, 5.956], [2.238, 0.575, 7.31], [6.264, 9.827, 5.441], [5.735, 10.341, 11.365], [7.304, 8.705, 6.069], [3.144, 1.672, 11.197], [0.82, 6.111, 9.291], [10.234, 6.813, 12.858], [8.882, 0.108, 9.755], [6.302, 5.749, 9.985], [3.84, 7.855, 11.067], [2.577, 4.764, 11.05], [7.601, 5.665, 6.152], [6.919, 4.729, 8.906], [8.738, 0.584, 11.316], [5.446, 9.214, 12.491], [7.612, 5.646, 7.774], [3.78, 5.443, 10.171], [9.173, 5.46, 5.705], [9.962, 10.369, 12.139], [2.057, 3.175, 7.693], [10.387, 9.056, 6.112], [0.855, 9.751, 10.04], [5.102, 0.3, 6.098], [6.662, 5.745, 11.567], [5.566, 8.991, 8.448], [1.322, 4.734, 10.016], [0.981, 9.985, 11.646], [8.363, 3.62, 11.183], [7.103, 7.134, 5.615], [5.513, 6.411, 12.45], [1.957, 2.213, 5.279], [9.473, 6.258, 11.569], [1.336, 4.87, 5.795], [5.771, 9.608, 9.921], [7.945, 6.733, 11.686], [2.971, 3.274, 11.598], [10.234, 6.839, 10.258], [2.897, 1.605, 9.609], [7.221, 0.312, 11.747], [4.244, 3.258, 19.24], [1.402, 9.918, 20.498], [8.094, 6.989, 21.133], [1.23, 7.298, 23.279], [7.022, 1.634, 18.676], [7.962, 4.434, 20.637], [8.229, 5.933, 24.755], [9.98, 4.633, 24.384], [4.732, 2.049, 23.282], [4.732, 5.93, 24.752], [9.698, 5.45, 20.738], [8.374, 1.624, 21.098], [2.917, 0.674, 20.613], [7.927, 3.604, 18.598], [6.478, 9.882, 24.381], [6.482, 4.637, 24.382], [10.269, 1.153, 18.666], [8.059, 8.187, 19.53], [6.478, 8.409, 22.99], [3.054, 4.722, 18.853], [1.229, 2.047, 23.284], [1.326, 7.301, 21.241], [1.228, 8.738, 24.804], [8.228, 0.68, 24.759], [7.204, 0.87, 16.683], [10.207, 0.696, 20.659], [9.978, 9.884, 24.382], [2.98, 3.159, 22.998], [9.98, 3.159, 22.996], [8.226, 8.739, 24.802], [4.733, 3.49, 24.809], [8.205, 2.729, 16.715], [2.146, 6.907, 18.879], [3.57, 0.447, 16.942], [4.432, 4.461, 20.96], [4.726, 0.68, 24.754], [9.98, 8.409, 22.992], [2.98, 8.41, 22.992], [2.848, 1.887, 19.171], [8.229, 7.297, 23.277], [2.918, 5.972, 20.635], [0.627, 9.428, 17.767], [4.729, 7.298, 23.278], [2.981, 4.633, 24.384], [1.255, 1.825, 21.221], [1.23, 5.929, 24.753], [9.549, 4.65, 11.544], [6.137, 5.527, 20.707], [9.9, 6.814, 19.25], [6.074, 4.15, 19.086], [1.088, 5.007, 18.388], [1.13, 4.856, 20.528], [8.23, 3.49, 24.809], [9.518, 9.36, 20.081], [9.977, 5.881, 22.797], [3.921, 9.828, 19.158], [8.23, 2.047, 23.284], [4.498, 2.804, 17.207], [1.229, 3.487, 24.812], [2.972, 0.632, 22.798], [6.752, 9.5, 20.154], [2.98, 5.882, 22.798], [9.975, 0.631, 22.799], [0.858, 8.26, 19.481], [4.729, 8.738, 24.805], [6.477, 0.632, 22.798], [6.632, 0.842, 20.554], [4.697, 7.0, 21.119], [1.226, 0.679, 24.756], [6.481, 5.882, 22.794], [6.482, 3.16, 22.995], [2.978, 9.885, 24.382], [5.451, 1.284, 15.534], [4.334, 9.8, 17.706], [5.828, 9.939, 17.456], [5.936, 6.702, 16.374], [0.757, 5.984, 16.579], [1.304, 3.394, 17.172], [4.815, 1.679, 20.958], [7.941, 7.792, 17.451], [3.033, 2.107, 15.229], [7.743, 5.258, 17.349], [1.184, 2.66, 15.644], [1.609, 7.012, 14.504], [6.411, 6.723, 18.923], [8.463, 2.816, 15.086], [3.842, 8.518, 16.979], [8.907, 10.359, 17.069], [7.028, 6.575, 17.477], [4.161, 1.745, 16.178], [9.992, 2.884, 14.885], [10.377, 0.217, 17.429], [1.574, 4.456, 14.696], [3.184, 5.869, 15.984], [7.996, 1.352, 14.843], [4.311, 7.252, 15.73], [9.806, 4.183, 18.964], [1.705, 5.759, 15.424], [7.734, 3.926, 14.484]]}, "notes_on_the_results": {"note": "This is one small cell. Its step scatters from cell to cell by 0.6 to 1.2 V, depending on the layer, so only the mean of many is a prediction. A state's shares are as the DFT code divides it among the atoms, and another division would give other shares. In 32 of the 112 cells in the mean, cutting 3 bonds or fewer would part the two films. The other 80 have a mean shift of −0.44 ± 0.11 V."}, "run_times": ["melt and quench of 2 cells with the learned potential PET-MAD, 64 runs (171 atoms): 2,286 to 6,537 s each on 4 vCPUs (AMD EPYC, Intel Xeon).", "r²SCAN relaxation, 127 runs (171 atoms): 95 to 1,172 s each on 16 vCPUs (AMD EPYC, Intel Xeon).", "HSE06 single point, 3 runs (171 atoms): 509 to 821 s each on 16 vCPUs (AMD EPYC, Intel Xeon)."]}